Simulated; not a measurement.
{"formula": "LiBe2AlSe4", "space_group": "I-42m", "property": "effective masses", "method": {"name": "r²SCAN without spin–orbit coupling or phonons, as the bare bands' conductivity masses, averaged over each edge's carriers at 300 K", "program": "The DFT code and BoltzTraP2 26.3.1", "known_error": "In our tests against HSE06 with spin–orbit coupling, r²SCAN's mean masses were 8% off for the electrons of 12 semiconductors and 13% off for the holes of nine, which were mostly too light."}, "notes": ["A carrier's mass is the harmonic mean over directions.", "The distance to the next band is the least at one k-point, among the states within 0.1 eV of the edge.", "Spin–orbit coupling splits a degenerate valence top, and can make the holes' density-of-states mass lighter.", "The remaining notes are on the crystal's structure and ground state.", "The gap in r²SCAN is typically 20 to 30% too narrow, by our tests."], "structure": {"cell": {"a": 5.398, "c": 10.862}, "sites": [["Li", "2a", 0, 0, 0], ["Be", "4d", 0, 0.5, 0.25], ["Al", "2b", 0, 0, 0.5], ["Se", "8i", 0.246, 0.246, 0.3638]], "relaxed_in": "r²SCAN", "starting_structure": "a calculated one from the Alexandria database"}, "values": {"electron_mass_mₑ": 0.42, "electron_masses_by_direction_mₑ": {"in the ab plane": 0.37, "along c": 0.54}, "electron_density_of_states_mass_mₑ": 0.52, "effective_density_of_conduction_states_at_300_K_per_cm3": 9.4e+18, "conduction_bottom_at": "Γ", "distance_to_the_next_conduction_band_eV": 0.0, "hole_mass_mₑ": 0.81, "hole_masses_by_direction_mₑ": {"in the ab plane": 0.75, "along c": 0.98}, "hole_density_of_states_mass_mₑ": 2.1, "effective_density_of_valence_states_at_300_K_per_cm3": 7.8e+19, "valence_top_at": "Γ", "distance_to_the_next_valence_band_eV": 0.0}, "ground_state": {"method": "r²SCAN", "program": "dft", "energy_above_hull_meV_per_atom": 48, "magnetic_order": "none"}, "notes_on_the_results": {"notes": ["Two bands meet at the valence top, to within 5 meV."]}, "run_times": {"this_property": ["r²SCAN single point with band energies (8 atoms, 75 k-points, bands at 46 k-points): 14 s on 4 vCPUs (Intel Xeon).", "r²SCAN single point with band energies, 5 runs (8 atoms, 75 k-points): from 11 s (bands at 320 k-points) to 17 s (bands at 204 k-points) on 16 vCPUs, summing to 69 s.", "BoltzTraP2, band interpolation and Boltzmann transport (8 atoms, 5 bands, 699 irreducible k-points): 23 s on 4 vCPUs (AMD EPYC).", "Together these used 21 vCPU-minutes."]}}